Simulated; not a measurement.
{"formula": "GaSiTe4", "space_group": "I-4", "property": "orbital make-up of the electronic states", "method": {"name": "r²SCAN+rVV10, with Löwdin's projections of the states", "program": "our DFT code", "known_error": "In our tests on 61 crystals, our DFT code and VASP agreed within 0.05 eV on a centre and 1 point on a share nine times in ten, but another choice of orbitals often changes a share by 10 to 60% of itself, and typically moves a centre by 0.1 eV, or by 0.3 for an early metal's d and 0.7 for a metal's p."}, "notes": ["Our DFT code projects the states on free atoms' orbitals, made orthogonal by Löwdin's method, and our own script averages over energy, so counts and shares are approximate.", "A shell's centre is the mean energy of the middle 80% of its filled states, over all its element's atoms, and its marks are the means around their 10% and 90% points. Its count includes its share of the bonds, so a formally empty shell has one too.", "Energies are from the Fermi level, and states are counted down to −17 eV. A shell may have gaps between its marks, so its centre is a mean and needn't be a level. Weight in a distant band can pull a mark far out, and the centre too.", "Densities of states are of both spins, and are converged to about 5%, except beside narrow peaks and in dips. Those at the Fermi level are averaged over about 0.1 eV, so beside a steep edge they take in its tail.", "The rest of the states lies in shells that aren't named, such as most elements' outer s, or in no orbital, as between the atoms.", "These states are calculated without spin–orbit coupling, which would split Te 5p."], "structure": {"cell": {"a": 5.926, "c": 10.721}, "sites": [["Ga", "2a", 0, 0, 0], ["Si", "2c", 0, 0.5, 0.25], ["Te", "8g", 0.2262, 0.2356, 0.6253]], "relaxed_in": "r²SCAN+rVV10", "starting_structure": "a calculated one from the Alexandria database"}, "values": {"filled_shells": {"Ga 4s": {"electrons_per_atom": 1.2, "centre_eV": -7.01, "lower_mark_eV": -11.9, "upper_mark_eV": -4.0}, "Ga 4p": {"electrons_per_atom": 2.0, "centre_eV": null, "lower_mark_eV": null, "upper_mark_eV": -1.3}, "Si 3p": {"electrons_per_atom": 2.5, "centre_eV": null, "lower_mark_eV": null, "upper_mark_eV": -1.9}, "Te 5s": {"electrons_per_atom": 1.8, "centre_eV": -10.76, "lower_mark_eV": -12.4, "upper_mark_eV": -5.1}, "Te 5p": {"electrons_per_atom": 4.2, "centre_eV": -2.33, "lower_mark_eV": -5.5, "upper_mark_eV": -0.4}}, "states_at_the_fermi_level_per_eV_per_atom": 0.96, "mean_states_per_eV_per_atom_in_ranges_from_the_fermi_level": {"−1.5 to 0 eV": 0.71, "−0.3 to 0 eV": 0.75, "0 to 0.3 eV": 0.53, "0 to 1.5 eV": 0.11}, "shares_at_the_fermi_level_percent": {"Te 5p": 93, "Ga 4p": 2, "Si 3p": 1, "Te 5s": 1, "the rest": 3}, "states_at_the_fermi_level_per_eV_per_atom_of_its_element": {"Ga 4s": 0.017, "Ga 4p": 0.1, "Si 3p": 0.078, "Te 5s": 0.014, "Te 5p": 1.34}}, "ground_state": {"method": "r²SCAN+rVV10", "program": "our DFT code", "energy_above_hull_meV_per_atom": 85, "magnetic_order": "none"}, "notes_on_the_results": {"notes": ["Part of Ga 4p lies far down, among the s bands, which pull its lower mark down to −11.5 eV, and can pull its centre too, which comes out at −4.71 eV, so neither is given as a value.", "Part of Si 3p lies far down, among the s bands, which pull its lower mark down to −11.2 eV, and can pull its centre too, which comes out at −4.81 eV, so neither is given as a value.", "Within 1.5 eV of the Fermi level the density of states, per eV and atom and averaged over about 0.1 eV, is highest (1.02) at −0.95 eV. It stays above half of that from −1.18 to +0.13 eV. Unaveraged, it is under 0.002, as in a gap or a very light band, from about +0.43 to +1.28 eV."]}, "run_times": {"this_property": ["Our DFT code, r²SCAN+rVV10 single point with density of states (6 atoms, 7×7×7 k-mesh, 13×13×13 k-mesh for the density of states): 69 s on 16 vCPUs (Intel Xeon)."]}}